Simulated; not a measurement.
{"property": "binding of a point defect to a dislocation", "host": "GaAs", "host_structure": "zinc-blende", "dislocation": "90° Shockley partial", "burgers_vector": "1/6⟨112⟩, 2.31 Å long", "line": "⟨110⟩", "glide_plane": "{111}", "core": "Ga core", "form": "glide set, with the double-period reconstruction", "defect": "Al in place of Ga", "series": ["Substitutes for Ga, and its vacancy, at the 90° Shockley partial (Ga core; double period) in GaAs, by defect", "Al in place of Ga at the dislocations of GaAs, by dislocation"], "definition": "The defect's energy in the perfect crystal less that at its best place found at the core, each over the same cell without it, so that a positive value means attraction. The defect is defined by the atoms added and removed, and may take any shape. The main value has the Fermi level at the middle of each method's own gap, and on each side the charge that HSE06 makes stable there, among those found. The cores' own bands keep their filling.", "cell": "A periodic cell of 576 atoms, 16.0 Å long along the line, has two straight dislocations of opposite sign, joined by a ribbon of intrinsic stacking fault. Each lies 20 Å from the nearest other, and the cell was strained to cancel its mean stress, except along the line. The two cores are chemically unlike, and can carry opposite charges, which shifts each one's electrostatic potential. One dislocation takes the defect.", "method": "Plane-wave PAW DFT in our DFT code, at 0 K, with no vibrations or spin–orbit coupling. Every run has a cutoff of 330 eV (the middle of its fade, and below the program's default for many elements), with our DFT code's larger frozen core for As, and Gaussian smearing of 0.01 eV. r²SCAN relaxed the structures, at its own lattice. The values in HSE06 and a dielectric-dependent r²SCAN hybrid (8.6% exact exchange, which is 1/ε∞ in r²SCAN) are single points on those. Each supercell's energy follows our DFT code's search for lower electronic states, magnetic ones included. The reference is a perfect supercell of 576 atoms with the same length along the line. Forces are under 0.02 eV/Å, at the k-point (¼, ¼, ¼). Charged cells have Kumagai and Oba's correction, with r²SCAN's static permittivity (a mean of 13.7), and the two cells are aligned by the potential at the atoms farthest from the cores. A charge counts only where our own test finds its carriers bound to the defect, and not spread through the cell or along a core. A carrier that only a hybrid's own relaxation would trap is missed.", "search": "At the core the learned potential PET-MAD made 64 relaxations, from unlike sites and from random leaps. At each charge of the main search another learned potential relaxed 44 starts. DFT relaxed 19 structures: the lowest of those and some sites picked for their strain or bonding, and at other charges its own lowest and some with a bond opened. The perfect crystal was searched likewise, with 3 in DFT.", "known_errors": "This kind of calculation missed its small check against measurements. In Si, r²SCAN binds neutral O 44% and neutral B 90% more strongly than measured, and neutral Au 53% more weakly, though measurements average over sites. A weaker check of sites, mostly against images of nitride alloys, passed with 9 of 10: in eight cases in GaN, AlN and diamond (four from one experiment) r²SCAN puts the solute on the observed side of the core, as its size alone would, and in GaN it picks the dislocation that gathers more Al, but not the one that gathers more Mg. Binding energies in other hosts, and the charge levels, are unchecked. In 15 repeats, a cell with 1.8 times the atoms changed r²SCAN's binding by 0.025 eV (3%) on average, and by up to 0.08 eV (20%) for a charged dopant in GaAs. In 5, a longer line changed it by 0.016 eV (1%) on average. In 29 random cases, two searches from different seeds, one twice as wide and neither with exchanges of atoms, gave main values within 0.05 eV in 25. For a vacancy and an interstitial in SiC they differed by 0.6 and 0.7 eV (19 and 66%). In 6 cases the energy at some charge differed by over 0.1 eV, so the other charges and the levels are less sure. On 67 bindings in 14 semiconductors, r²SCAN in VASP differed by 0.024 eV (2%) on average, and at most by 0.18 eV (43%), for Cu in InP. That leaves out five in which VASP ended in another spin state, and those in which it gave no value. In 58 tests of r²SCAN, PBEsol and RPBE on small cells, these settings gave forces within 0.5% of those at 600 eV with the default cores.", "charge": {"at_the_core": 0, "in_the_perfect_crystal": 0}, "binding_energy_eV": {"r²SCAN": 0.03, "HSE06": 0.02, "dielectric-dependent r²SCAN hybrid": 0.03}, "agreement": "At least one is within 0.03 eV of zero, so the sign is unsure. They span 0.01 eV, or 37% of their mean size.", "by_charge": {"+2": {"r²SCAN at the core": "4 As at 2.45–2.58 Å, 0.0 μB, but not stable while the clean core is neutral, so the core itself may hold these carriers", "r²SCAN in the perfect crystal": "leaves holes in a band"}, "0": {"r²SCAN at the core": "4 As at 2.47–2.54 Å, 0.0 μB", "r²SCAN in the perfect crystal": "4 As at 2.45 Å, 0.0 μB", "binding_eV": {"r²SCAN": 0.03, "HSE06": 0.02}}, "−2": {"r²SCAN at the core": "changes the other dislocation's bonds, probably by passing carriers to it", "r²SCAN in the perfect crystal": "leaves electrons in a band"}}, "charge_levels": {"about": "Transitions between the charges that count, in eV above the perfect crystal's valence edge, so with no shallow, hydrogen-like ones. HSE06 has only the charges that r²SCAN makes stable in or near its gap, at the core or in the crystal. The core's are given only within the window in which the clean core stays neutral, as judged by the clean array's bands and by opening a bond to trap two carriers. Here it's narrowed by a deeper trap, which separate runs found by relaxing a guest's charged form without the guest.", "r²SCAN": {"crystal's_gap": 0.96, "in_the_perfect_crystal": "none found", "window": [0.25, 0.82], "at_the_core": "none found", "binding_eV_with_the_Fermi_level_at_the_window's_ends": [0.03, 0.03]}, "HSE06": {"crystal's_gap": 1.36, "in_the_perfect_crystal": "none found", "window": [0.48, 1.19], "at_the_core": "none found", "binding_eV_with_the_Fermi_level_at_the_window's_ends": [0.02, 0.02]}}, "by_place": {"about": "r²SCAN's binding at each unlike place that it relaxed, with the charge 0 there and in the perfect crystal. It leaves out 1 where the defect didn't hold that charge or the other dislocation changed, which may be lower.", "columns": ["x from the core's middle (Å)", "y", "the clean site's volume (% over the crystal's)", "nearest atoms", "binding (eV)"], "rows": [[-0.2, -2.8, 6.9, "4 As at 2.47–2.54 Å", 0.03], [-3.7, -2.8, 3.4, "4 As at 2.47–2.52 Å", 0.02], [3.6, -2.8, 2.9, "4 As at 2.45–2.56 Å", 0.02], [0.1, -2.7, 5.7, "4 As at 2.46–2.59 Å", 0.02], [9.3, -9.4, 0.1, "4 As at 2.45–2.46 Å", 0.0, "between the dislocations"], [2.2, 3.8, -5.1, "4 As at 2.41–2.45 Å", -0.02], [-0.7, 0.6, -0.3, "3 As + 1 Ga at 2.42–2.51 Å", -0.18]]}, "structures_in_r²SCAN": {"about": "Of the main states. Atoms are given in Å from the guest, with z along the line, and at the core y normal to {111}. The crystal's nearest neighbours are 2.45 Å apart. A Löwdin charge depends on its basis, and suits only a comparison of the two places.", "clean_core": {"period_ang": 8.02, "in_8.02_ang_of_line": {"rings_of_3_4_5_or_7_atoms": {"5": 4, "7": 8}, "atoms_without_their_four_usual_neighbours": {"Ga bonded to 3 As and 1 Ga": 4}}, "shortest_and_longest_bonds_ang": {"Ga–As": [2.4, 2.6], "Ga–Ga": [2.47, 2.47]}, "least_and_greatest_bond_angle_deg": [92, 136]}, "at_the_core": {"ang_from_the_core's_middle": 2.8, "side": "away from the extra half-plane (stretched)", "clean_site's_Voronoi_volume_percent_over_the_crystal's": 6.9, "clean_site's_neighbours": {"As": 4}, "electron's_potential_energy_at_the_clean_site_over_the_far_atoms'_eV": 0.1, "nearest_atoms": "4 As at 2.47–2.54 Å", "ang_off_its_site": 0.01, "host_atoms_that_moved_over_0.3_bonds": 0, "Lowdin_charge_e": 0.38, "moment_added_to_the_cell_muB": 0.0, "atoms": ["Al 0.00 0.00 0.00", "As -0.63 2.37 -0.28", "As -2.31 -0.88 0.12", "As 1.41 -0.79 -1.91", "As 1.42 -0.80 1.95", "Ga 0.82 3.38 1.40", "Ga -3.51 -0.04 -1.90", "Ga -2.23 -3.34 0.12", "Ga 0.38 0.02 -4.00", "Ga 1.36 -3.28 -1.91", "Ga 0.37 0.02 4.01", "Ga -3.48 -0.02 2.16", "Ga 1.36 -3.28 2.05", "Ga 3.83 -0.01 -1.86", "Ga -0.51 3.37 -2.59", "Ga -2.91 3.17 0.16", "Ga 3.87 -0.04 2.08"]}, "in_the_perfect_crystal": {"nearest_atoms": "4 As at 2.45 Å", "ang_off_its_site": 0.0, "host_atoms_that_moved_over_0.3_bonds": 0, "Lowdin_charge_e": 0.36, "moment_added_to_the_cell_muB": 0.0, "relaxation_volume_from_the_cell's_pressure_ang3": 0.3, "atoms": ["Al 0.00 0.00 0.00", "As 0.00 2.45 0.00", "As -2.31 -0.82 0.00", "As 1.16 -0.82 -2.00", "As 1.16 -0.82 2.00", "Ga 1.16 -3.27 -2.01", "Ga -2.32 -3.27 0.00", "Ga 3.47 0.00 -2.01", "Ga -1.16 3.28 -2.00", "Ga -1.16 3.28 2.00", "Ga 0.00 0.00 -4.01", "Ga 1.16 -3.27 2.01", "Ga 0.00 0.00 4.01", "Ga 2.31 3.28 0.00", "Ga -3.47 0.00 -2.00", "Ga -3.47 0.00 2.00", "Ga 3.47 0.00 2.01"]}}, "run_times": ["r²SCAN relaxation of the host alone in the dipole's cell, with a search for lower electronic states, in our DFT code (576 atoms): 49 s on one H100.", "a search of a defect's sites and shapes, with the learned potential PET-MAD, 2 runs (576 atoms): 199 to 239 s each on 16 vCPUs (AMD EPYC).", "r²SCAN relaxation of the defect in the dipole's cell, with a search for lower electronic states, in our DFT code, 19 runs (576 atoms): 46 to 100 s each on one H100.", "relaxations with a learned potential, and not DFT, 6 runs (576 atoms): 3 to 21 s each on one shared H100.", "r²SCAN relaxation of the host after the guest has left, in the dipole's cell, with a search for lower electronic states, in our DFT code (576 atoms): 89 s on one H100.", "HSE06 single point of the defect in the dipole's cell, with a search for lower electronic states, in our DFT code, 2 runs (576 atoms): 101 to 102 s each on one H100.", "HSE06 single point of the host alone in the dipole's cell, with a search for lower electronic states, in our DFT code (576 atoms): 87 s on one H200.", "r²SCAN relaxation of carriers that the clean core traps, in the dipole's cell, with a search for lower electronic states, in our DFT code, 2 runs (576 atoms): 49 to 93 s each on one H200.", "HSE06 single point of carriers that the clean core traps, in the dipole's cell, with a search for lower electronic states, in our DFT code (576 atoms): 87 s on one H200.", "dielectric-dependent r²SCAN hybrid single point of the defect in the dipole's cell, with a search for lower electronic states, in our DFT code (576 atoms): 132 s on one H100.", "dielectric-dependent r²SCAN hybrid single point of the host alone in the dipole's cell, with a search for lower electronic states, in our DFT code (576 atoms): 120 s on one H200.", "r²SCAN relaxation of the host alone in the perfect supercell, with a search for lower electronic states, in our DFT code (576 atoms): 41 s on one H100.", "r²SCAN relaxation of the defect in the perfect supercell, with a search for lower electronic states, in our DFT code, 3 runs (576 atoms): 44 to 63 s each on one H100.", "HSE06 single point of the defect in the perfect supercell, with a search for lower electronic states, in our DFT code (576 atoms): 97 s on one H100.", "HSE06 single point of the host alone in the perfect supercell, with a search for lower electronic states, in our DFT code (576 atoms): 87 s on one H200.", "dielectric-dependent r²SCAN hybrid single point of the defect in the perfect supercell, with a search for lower electronic states, in our DFT code (576 atoms): 128 s on one H100.", "dielectric-dependent r²SCAN hybrid single point of the host alone in the perfect supercell, with a search for lower electronic states, in our DFT code (576 atoms): 114 s on one H200."]}